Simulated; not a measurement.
{"formula": "CeYbSi2O7", "space_group": "C2", "property": "a calculation that gave no result", "of": {"calculation": "a hybrid functional", "settings": {"hybrid": "HSE06"}}, "method": {"name": "a hybrid functional, for the crystal as relaxed in r²SCAN+U (U = 1 eV on Ce)", "program": "dft"}, "notes": ["The remaining notes are on the crystal's structure and ground state.", "r²SCAN binds trivalent Yb too weakly, by about 0.6 eV for each Yb atom beyond its usual error, and divalent YbCl₂ by 0.4, in our tests against measurement. It also puts Yb's filled 4f levels too high, which narrows the gap of a compound of divalent Yb or closes it.", "r²SCAN+U can choose the wrong magnetic order, or give one to a crystal that really has none."], "caution": "The crystal's structure or ground state is in some doubt; see the notes after the results.", "structure": {"cell": {"a": 6.998, "b": 9.099, "c": 4.729, "beta": 101.33}, "sites": [["Ce", "2a", 0, 0, 0], ["Yb", "2a", 0, 0.3909, 0], ["Si", "4c", 0.2148, 0.7026, 0.4156], ["O", "2b", 0, 0.7292, 0.5], ["O", "4c", 0.1262, 0.1987, 0.2845], ["O", "4c", 0.2487, 0.8455, 0.2225], ["O", "4c", 0.22, 0.552, 0.2313]], "relaxed_in": "r²SCAN+U (U = 1 eV on Ce)", "starting_structure": "a calculated one from the Alexandria database"}, "ground_state": {"method": "r²SCAN+U", "program": "dft", "energy_above_hull_meV_per_atom": 2, "magnetic_order": "antiferromagnetic"}, "notes_on_the_results": {"notes": ["The electrons did not reach self-consistency.", "The remaining notes are on the crystal's structure and ground state.", "The crystal's relaxation moved far from the starting structure.", "The ground state's Fermi level lies less than 0.1 eV above a gap of about 0.9 eV, with 2 electrons between them for every 22 atoms, and less than 0.1 eV below a gap of about 1.7 eV, with 2 holes between them for every 22 atoms.", "The crystal comes out as a metal with its U, which suits insulators: a U favours moments, and an order of charges or orbitals that would open a gap can be missed."]}, "run_times": {"this_calculation": ["HSE06 single point with band energies, with its SCF unconverged, 4 runs (22 atoms, 60 k-points, bands at 4 k-points, spin-polarised): 2.2 to 3.9 min each on 32 vCPUs, summing to 11 min.", "PBEsol+U single point, 2 runs (22 atoms, 12 k-points, spin-polarised): 4.0 to 12 min each on 4 vCPUs (Intel Xeon).", "PBEsol+U search for the lowest filling of the orbitals (22 atoms, 12 k-points, spin-polarised, light settings): 9.2 min on 4 vCPUs (Intel Xeon).", "Together these used 7.7 vCPU-hours."]}}